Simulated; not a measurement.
{"film": "amorphous In₂O₃", "defect": "one H in an oxygen vacancy", "method": "Plane-wave PAW DFT in VASP 6.6.1, with the potentials In_d, Ga_d_GW, Zn, O and H, at 450 eV, in a periodic amorphous cell of about 72 metal atoms, made self-consistent at the one k-point (¼, ¼, ¼). Each run begins with a rough one in PBEsol, which in a charged cell gives a BRMIX warning, as it starts from neutral atoms. Every run is a single point at a structure that r²SCAN relaxed in our DFT code, in a cell that a learned potential had quenched. A defect's structure is a minimum from a search about one site. It needn't be the lowest there, nor its charge the stable one. The cell has one defect for about 100 O, and a uniform background cancels any charge. Its O are matched to the perfect film's by the least movement, which also names any vacant site, and a distance from the defect is from the nearest of that site and its H. r²SCAN and LAK are meta-GGAs, and HSE06 is a screened hybrid. A quadrupole coupling, as NMR sees it, is C_Q = eQV_zz/h, where V_zz is the largest principal value in size of the electric field gradient at the nucleus, with the atoms at rest and no spin. η is that tensor's asymmetry, from 0 to 1, and near 1 the sign of C_Q means little. Q is 2.85783 for ²H, −25.58 for ¹⁷O, 772 for ¹¹⁵In, 107 for ⁷¹Ga and 122 for ⁶⁷Zn, in mb (Pyykkö, Mol. Phys. 116, 1328, 2018), the last good to 8%. The cores are frozen, so their polarisation is left out. The atoms described are any H, any hydroxyl's O, the nearest metal to any H on metal and, where electrons are trapped, the nearby metal or pair of metals whose spheres gain most s electrons in r²SCAN. Beside an H, those must also match the metals that hold the electrons in our DFT code. If that leaves no O or no metal, the most changed one is added, which is that within 4 Å whose 1s level the defect moves most, up or down. In, Ga and Zn count as bonded to O within 2.65, 2.35 and 2.5 Å, and to H within 2.45, 2.2 and 2.25, and H to O within 1.3.", "film's_making": "The film is modelled by 7 cubic, periodic and stoichiometric cells of 180 atoms, with no surface and no hydrogen of their own. A learned potential cooled each from a melt, at 30 K/ps from 1,900 to 700 K, at no pressure. Most compositions were cooled more slowly, but those like this one then tend to crystallise. 5 more of this film's cells were dropped for beginning to crystallise. r²SCAN relaxed the cells to zero pressure, though a cube keeps a shear stress of about 1 GPa, and aged them: it put a vacancy (neutral, and +2) or a proton at each O, or a hydride beside each metal atom, relaxed, undid that and relaxed again, and kept any form that was over 0.04 eV lower with no O–O or metal–metal bond. A wider search can still find lower ones. A sputtered or ALD film isn't made so, and its structure may differ.", "known_errors": "Against PySCF's r²SCAN with all electrons in 11 small molecules, the gradients at In, Ga and Zn were on average 10 to 12% too small with the usual potentials, and 2 to 4% with semicore ones, which free the next s and p shells. With either they were about 4% too small at O, and 3% too large at H. In four cells of amorphous InGaZnO₄, semicore potentials raised In's by 10%, Ga's by 9% and Zn's by 4%. No value here is corrected for that. In five defects' cells with the usual potentials, a cutoff of 600 eV or four k-points moved an element's in r²SCAN by under 1% on average. No larger cell was tried, and no second code has repeated a film.", "lab_check": "Against seven measured couplings of Zn, Ga and O in crystalline oxides and hydroxides, r²SCAN's median miss was 20%, which misses our bar of 15%, LAK's 20% and HSE06's 18%. r²SCAN's were 20 to 26% too small at three Ga, 43% at the one Zn, and up to 17% too large at three O. With semicore potentials, which we tried afterwards, its median miss was 18%. We found none at In or H, or in a film.", "series": "Quadrupole couplings: single H atoms in oxygen vacancies in amorphous In₂O₃", "cell": {"name": "cell 5, site 125", "atoms_with_no_defect": "In72 O108", "side_Å": 13.43, "film's_density_g/cm³": 6.77}, "charge": "−1", "hydrogen_is": "H on metal", "metals_about_the_vacant_site_in_the_perfect_film": "In4", "atoms_within_4_Å_of_the_defect_or_described_below,_by_their_numbers_in_this_cell,_xyz_in_Å": "the vacant site: 0.26 0.63 -0.53; H 179: 0.00 0.00 0.00; In 0: -1.57 -0.89 -0.38; In 61: 2.00 0.80 -1.37; In 10: -0.32 0.76 1.84; In 39: -0.48 2.57 -1.31; O 155: -2.09 1.15 -1.28; O 157: 0.80 -0.89 2.24; O 142: -0.48 2.65 0.98; O 149: 2.58 1.63 0.45; O 105: -0.52 -2.73 -0.05; O 129: -2.29 -0.35 1.69; O 146: 2.67 -1.25 -0.36; O 77: 1.62 -1.02 -2.67; In 27: 1.11 -2.60 -1.36; O 104: -1.39 -1.16 -2.69; In 30: 1.66 3.25 1.32; In 59: 2.73 -1.55 1.73; O 90: 0.98 4.19 -0.68; O 131: -3.59 -1.15 -0.80; O 168: 1.24 2.05 3.11; In 52: 0.35 -0.76 -4.24; O 139: 3.37 1.11 -2.96", "about_this_form": ["In r²SCAN this form's highest filled level lies over the conduction edge or within 0.3 eV of it, so in a larger cell the band may take its electrons.", "Its H is bonded as at charge +1, and metals nearby trap the two further electrons. Except in Ga-rich films with no In, such forms nearly always lie over their site's form at +1 in HSE06, even with the Fermi level at the conduction edge.", "The film doesn't go back once this defect is undone, so its changes include a lasting rearrangement."], "nuclei": [{"nucleus": "²H of atom 179", "is": "an H on metal", "neighbours_(and_how_many_O_each_metal_has)": "In at 1.85 Å (5 O), In at 2.02 Å (5 O); nearest O at 2.54 and 2.71 Å", "C_Q_MHz": {"r²SCAN": 0.035, "LAK": 0.036, "HSE06": 0.036}, "η": {"r²SCAN": 0.97, "LAK": 0.98, "HSE06": 0.98}}, {"nucleus": "¹⁷O of atom 146", "is": "the most changed O within 4 Å", "neighbours_(and_how_many_O_each_metal_has)": "In at 2.11 Å (6 O), In at 2.21 Å (5 O), In at 2.29 Å (5 O), In at 2.38 Å (4 O)", "from_the_defect_Å": 2.97, "in_the_perfect_film": "In at 2.14 Å (6 O), In at 2.17 Å (5 O), In at 2.21 Å (6 O), In at 2.29 Å (5 O)", "moved_from_there_Å": 0.31, "in_the_perfect_film_in_r²SCAN": {"C_Q_MHz": -0.53, "η": 0.4}, "C_Q_MHz": {"r²SCAN": 1.95, "LAK": 1.83, "HSE06": 2.08}, "η": {"r²SCAN": 0.4, "LAK": 0.49, "HSE06": 0.34}}, {"nucleus": "¹¹⁵In of atom 0", "is": "the nearest metal to an H on metal", "neighbours": "O at 2.08, 2.14, 2.26, 2.29 and 2.32 Å; H at 1.85 Å; nearest metal In at 3.04 Å", "from_the_defect_Å": 1.85, "in_the_perfect_film": "O at 2.14, 2.14, 2.17, 2.21, 2.22 and 2.32 Å; nearest metal In at 3.00 Å", "moved_from_there_Å": 0.25, "in_the_perfect_film_in_r²SCAN": {"C_Q_MHz": 74, "η": 0.47}, "C_Q_MHz": {"r²SCAN": -276, "LAK": -276, "HSE06": -290}, "η": {"r²SCAN": 0.56, "LAK": 0.57, "HSE06": 0.56}}, {"nucleus": "¹¹⁵In of atom 61", "is": "a metal with a share of the trapped electrons", "neighbours": "O at 2.09, 2.12, 2.27 and 2.38 Å; nearest metal In at 3.05 Å", "from_the_defect_Å": 1.94, "in_the_perfect_film": "O at 2.05, 2.11, 2.15, 2.17 and 2.26 Å; nearest metal In at 3.25 Å", "moved_from_there_Å": 0.53, "s_electrons_gained_in_r²SCAN": 0.11, "in_the_perfect_film_in_r²SCAN": {"C_Q_MHz": 209, "η": 0.79}, "C_Q_MHz": {"r²SCAN": -191, "LAK": -178, "HSE06": -191}, "η": {"r²SCAN": 0.71, "LAK": 0.95, "HSE06": 0.95}}, {"nucleus": "¹¹⁵In of atom 39", "is": "a metal with a share of the trapped electrons", "neighbours": "O at 2.15, 2.23, 2.26, 2.29 and 2.33 Å; nearest metal In at 3.05 Å", "from_the_defect_Å": 2.22, "in_the_perfect_film": "O at 2.11, 2.20, 2.20, 2.23, 2.25 and 2.35 Å; nearest metal In at 3.20 Å", "moved_from_there_Å": 0.2, "s_electrons_gained_in_r²SCAN": 0.09, "in_the_perfect_film_in_r²SCAN": {"C_Q_MHz": 202, "η": 0.76}, "C_Q_MHz": {"r²SCAN": 141, "LAK": 150, "HSE06": 159}, "η": {"r²SCAN": 0.91, "LAK": 0.82, "HSE06": 0.87}}], "other_atoms_within_4_Å": {"columns": "the atom (and its neighbours), its distance from the defect in Å, C_Q in MHz in the perfect film in r²SCAN, the same here in r²SCAN, LAK and HSE06, and η here in r²SCAN", "rows": ["In 10 (5 O and 1 H, was 6 O) 2.02 -262 -275 -274 -290 0.62", "O 155 (In4) 2.52 2.79 2.44 2.13 2.63 0.29", "O 157 (In3) 2.54 5.34 5.23 4.83 5.46 0.41", "O 142 (In4) 2.63 -1.20 -1.39 -1.31 -1.44 0.30", "O 149 (In3) 2.71 4.99 4.94 4.41 5.18 0.41", "O 105 (In4) 2.78 4.55 4.44 4.18 4.63 0.23", "O 129 (In4, was In3) 2.87 4.78 4.67 4.25 5.07 0.50", "O 77 (In4) 3.03 2.62 -1.69 -1.63 -1.88 0.81", "In 27 (5 O) 3.13 257 248 246 262 0.37", "O 104 (In4) 3.24 1.89 1.82 1.69 1.97 0.19", "In 30 (6 O) 3.50 -184 -215 -214 -226 0.09", "In 59 (6 O) 3.59 138 115 114 121 0.88", "O 90 (In4) 3.63 -3.40 3.21 2.98 3.37 0.98", "O 131 (In4) 3.85 3.14 3.14 2.91 3.34 0.61", "O 168 (In4) 3.92 -3.03 2.70 -2.49 2.89 0.99", "In 52 (5 O) 3.96 -242 -252 -252 -267 0.55", "O 139 (In3) 3.98 4.76 4.99 4.48 5.38 0.41"]}, "run_times": ["r²SCAN ground state, with core levels and field gradients, in VASP, 2 runs (180 atoms): 649 to 911 s each on 16 vCPUs (AMD EPYC, Intel Xeon).", "LAK ground state, with core levels and field gradients, in VASP (180 atoms): 706 s on 16 vCPUs (Intel Xeon).", "HSE06 ground state, with core levels and field gradients, in VASP (180 atoms): 2,756 s on 16 vCPUs (AMD EPYC)."]}